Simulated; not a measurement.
{"formula": "Ag2PbInF8", "space_group": "P-1", "property": "Bader charges", "method": {"name": "r²SCAN, with Bader's analysis of the density", "program": "our DFT code", "known_error": "In our tests on over 100 crystals, our DFT code's and VASP's mean charges of an element differed by 0.01 e in the median, and by about 0.3 e at most, in perchlorates, where our DFT code's match a calculation with all the electrons."}, "notes": ["A Bader charge is not an oxidation state: in a salt it's usually smaller, and in an alloy it also counts how the atoms share the space.", "Our own script averages the atoms' charges, and gives any maximum of the density on a bond between two like atoms of a non-metal or metalloid to those atoms.", "The values leave out spin–orbit coupling.", "The remaining notes are on the crystal's structure and ground state.", "r²SCAN can choose the wrong magnetic order, or give one to a crystal that really has none."], "caution": "The crystal's structure or ground state is in some doubt; see the notes after the results.", "structure": {"cell": {"a": 4.272, "b": 5.478, "c": 7.5, "alpha": 92.6, "beta": 89.68, "gamma": 94.3}, "sites": [["Ag", "2i", 0.4822, 0.4954, 0.7452], ["Pb", "1a", 0, 0, 0], ["In", "1b", 0, 0, 0.5], ["F", "2i", 0.0683, 0.7668, 0.2751], ["F", "2i", 0.0633, 0.7642, 0.7075], ["F", "2i", 0.4284, 0.2288, 0.51], ["F", "2i", 0.4978, 0.2637, 0.0115]], "relaxed_in": "r²SCAN", "starting_structure": "a calculated one from the Alexandria database"}, "values": {"mean_charges_e": {"Ag": 1.07, "Pb": 1.64, "In": 2.19, "F": -0.75}, "mean_basin_volumes_Å3": {"Ag": 17.0, "Pb": 20.6, "In": 11.3, "F": 13.6}}, "ground_state": {"method": "r²SCAN", "program": "our DFT code", "energy_above_hull_meV_per_atom": 44, "magnetic_order": "ferromagnetic", "kind_of_order_is_decided_in_this_method": false}, "notes_on_the_results": {"notes": ["The remaining notes are on the crystal's structure and ground state.", "The magnetic order is undecided, since the lowest states are too close to rank with confidence.", "Without a U, the gap in r²SCAN of a compound with moments on an open d shell can be several times too narrow."]}, "run_times": {"this_property": ["Our DFT code, r²SCAN single point with Bader charges (12 atoms, 576 k-points, spin-polarised): 74 s on 16 vCPUs (Intel Xeon)."]}}